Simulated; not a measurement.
{"formula": "Ba5Ti2N6", "space_group": "P-1", "property": "surface energy and band edges", "of": {"face": "(0 0 1)", "termination": "Ba, with Ba at 0.69 Å and BaN at 0.87 Å beneath it as cut"}, "method": {"name": "r²SCAN on a slab, with HSE06 for the band edges that are marked so", "program": "dft", "known_error": "In our tests on ten faces, ionisation energies were on average 0.4 eV off in HSE06 and 0.8 in r²SCAN, and up to 1.1 and 1.7 too low (MgO), and seven faces' affinities 0.3 and 0.4 eV off on average, and up to 0.9 and 1.2; the surface energy is untested."}, "notes": ["The band edges are the crystal's own, and leave out the face's states in the gap.", "The cut breaks 17.1 Ba–N (2.75 to 3.38 Å) bonds per nm², for the two new faces together.", "The slab is bare and stoichiometric. A learned potential (PET-OMat) chose its cut and starting positions, from which r²SCAN relaxed it, with its middle held. A reconstruction may have been missed.", "The remaining notes are on the crystal's structure and ground state.", "The gap in r²SCAN is typically 20 to 30% too narrow, by our tests."], "caution": "Some of these results are doubtful; see the notes after them.", "structure": {"cell": {"a": 6.546, "b": 9.455, "c": 9.835, "alpha": 106.36, "beta": 101.71, "gamma": 108.93}, "sites": [["Ba", "2i", 0.0369, 0.224, 0.047], ["Ba", "2i", 0.1588, 0.3626, 0.446], ["Ba", "2i", 0.1934, 0.4834, 0.8593], ["Ba", "2i", 0.2071, 0.9464, 0.3973], ["Ba", "2i", 0.4248, 0.0906, 0.8753], ["Ti", "2i", 0.4452, 0.6529, 0.3081], ["Ti", "2i", 0.469, 0.7426, 0.7081], ["N", "2i", 0.2331, 0.7453, 0.795], ["N", "2i", 0.2432, 0.6623, 0.1491], ["N", "2i", 0.2548, 0.1986, 0.6659], ["N", "2i", 0.2632, 0.0665, 0.1767], ["N", "2i", 0.3746, 0.7175, 0.4964], ["N", "2i", 0.4557, 0.4369, 0.2734]], "relaxed_in": "r²SCAN", "starting_structure": "a calculated one from the Materials Project", "slab": {"atoms": 78, "thickness_A": 26.8, "surface_cell": {"a": 6.55, "b": 9.45, "gamma": 108.9}}}, "values": {"surface_energy_J_per_m2": 0.49, "ionisation_energy_eV": 1.28, "electron_affinity_eV": -0.54, "ionisation_energy_hse06_eV": 1.52, "electron_affinity_hse06_eV": -0.89, "gap_at_face_eV": 0.43, "empty_surface_states_below_conduction_bottom_eV": 1.39, "tensile_surface_stress_averaged_over_directions_N_per_m": 1.8, "outer_atoms_move_out_from_slab_middle_A": {"Ba": -0.18}}, "ground_state": {"method": "r²SCAN", "program": "dft", "energy_above_hull_meV_per_atom": 0, "magnetic_order": "none"}, "notes_on_the_results": {"notes": ["The ionisation energy lies outside the usual range, so it may be wrong.", "The lowest of the face's empty states lies only 0.85 eV under the vacuum level, and so may reach well outside the face."]}, "run_times": {"this_property": ["The learned potential PET-OMat, first guess at the structure, which DFT may not use (26 atoms): 9 s on 4 vCPUs (AMD EPYC).", "The learned potential PET-OMat, screening and relaxations of candidate slabs, 5 runs: from 10 s (at most 128 atoms) to 7.9 min (at most 128 atoms, 15 faces) on 16 vCPUs, summing to 19 min.", "r²SCAN relaxation in a fixed cell, 5 runs (cell with vacuum): from 30 s (52 atoms, 6 k-points, 7 steps) to 3.3 min (130 atoms, 2 k-points, 12 steps) on 16 vCPUs (AMD EPYC), summing to 7.3 min.", "r²SCAN single point, 10 runs: from 16 s (26 atoms, 60 k-points) to 90 s (130 atoms, 6 k-points, cell with vacuum) on 16 vCPUs (AMD EPYC), summing to 6.2 min.", "r²SCAN single point with band energies, 3 runs: from 9 s (26 atoms, 24 k-points, bands at 1 k-point) to 2.2 min (78 atoms, 15 k-points, bands at 17 k-points, cell with vacuum) on 16 vCPUs (AMD EPYC), summing to 3.5 min.", "r²SCAN single point with band energies (26 atoms, 18 k-points, bands at 1 k-point): 19 s on 4 vCPUs (AMD EPYC).", "HSE06 single point with band energies (26 atoms, 24 k-points, bands at 2 k-points): 29 s on 32 vCPUs (AMD EPYC).", "HSE06 single point, 2 runs (52 atoms, cell with vacuum): 96 min (6 k-points) and 2.1 h (4 k-points) on 16 vCPUs (AMD EPYC).", "Together these used 68 vCPU-hours.", "These runs were for 3 cuts of its faces together."]}}